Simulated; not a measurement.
{"formula": "Ag7SnSe6", "space_group": "R3", "property": "Bader charges", "method": {"name": "r²SCAN, with Bader's analysis of the density", "program": "our DFT code", "known_error": "In our tests on over 100 crystals, our DFT code's and VASP's mean charges of an element differed by 0.01 e in the median, and by about 0.3 e at most, in perchlorates, where our DFT code's match a calculation with all the electrons."}, "notes": ["Sites are numbered by element in the order of the structure's list, and are given only where an element's atoms differ by 0.05 e or more.", "A Bader charge is not an oxidation state: in a salt it's usually smaller, and in an alloy it also counts how the atoms share the space.", "Our own script averages the atoms' charges, and gives any maximum of the density on a bond between two like atoms of a non-metal or metalloid to those atoms.", "Electrons between the atoms, as in an electride, count as an atom's unless the density has a maximum there.", "The values leave out spin–orbit coupling."], "caution": "The crystal's structure or ground state is in some doubt; see the notes after the results.", "structure": {"cell": {"a": 7.32, "c": 20.405}, "sites": [["Ag", "3a", 0, 0, 0], ["Ag", "9b", -0.0038, 0.7629, 0.458], ["Ag", "9b", 0.0033, 0.2395, 0.8845], ["Sn", "3a", 0, 0, 0.6689], ["Se", "9b", 0.0626, 0.7291, 0.258], ["Se", "9b", 0.0642, 0.3312, 0.7463]], "relaxed_in": "r²SCAN", "starting_structure": "a calculated one from the Alexandria database"}, "values": {"mean_charges_e": {"Ag": 0.33, "Sn": 1.31, "Se": -0.6}, "charges_of_unlike_sites_e": {"Se1": -0.57, "Se2": -0.63}, "mean_basin_volumes_Å3": {"Ag": 19.2, "Sn": 17.4, "Se": 27.3}}, "ground_state": {"method": "r²SCAN", "program": "our DFT code", "energy_above_hull_meV_per_atom": 80, "magnetic_order": "none"}, "notes_on_the_results": {"notes": ["The remaining notes are on the crystal's structure and ground state.", "The crystal's relaxation moved far from the starting structure."]}, "run_times": {"this_property": ["Our DFT code, r²SCAN single point with Bader charges (14 atoms, 324 k-points): 40 s on 16 vCPUs (Intel Xeon)."]}}